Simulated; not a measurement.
{"formula": "LiNpO2(PO4)", "space_group": "P-1", "property": "band gap", "method": {"name": "HSE06, without phonons or spin–orbit coupling", "program": "dft", "known_error": "We have no test on such magnets, and in our tests on four magnetic dioxides of actinides HSE06 missed the measured gap by 0.3 eV on average."}, "notes": ["Spin–orbit coupling, which is left out, splits a partly filled f shell, and may change this gap markedly.", "Coordinates of k are in the reciprocal axes of the conventional cell.", "The remaining notes are on the crystal's structure and ground state.", "A partly filled 5f shell has several states in r²SCAN, and a calculation can end in one that is up to 0.1 eV per atom above the lowest, with another gap and another ranking of the magnetic orders.", "The ground state's moments on neptunium are the spins alone, without the orbital moments that spin–orbit coupling brings. The real moments on neptunium, and their order, may be quite different, or they may vanish.", "r²SCAN puts the filled 5f levels of neptunium too high and the empty ones too low, so the real gap may be much wider than r²SCAN's, as it was by 1.5 to 2 eV in our tests of three dioxides.", "r²SCAN can choose the wrong magnetic order, or give one to a crystal that really has none."], "caution": "The crystal's structure or ground state is in some doubt; see the notes after the results.", "values": {"band_gap_eV": 3.8, "gap_type": "direct", "valence_top_at": "zone-boundary point k = (0, 0.5, −0.5)", "conduction_bottom_at": "zone-boundary point k = (0, 0.5, −0.5)", "least_direct_gap_eV": 3.8, "band_gap_with_spin_orbit_eV": null, "sizes_of_the_largest_moments_within_atomic_spheres_μB": {"Np": 0.8}}, "structure": {"cell": {"a": 4.954, "b": 5.17, "c": 9.788, "alpha": 89.75, "beta": 82.23, "gamma": 75.64}, "sites": [["Li", "2i", 0.0631, 0.5515, 0.225], ["Np", "1a", 0, 0, 0], ["Np", "1h", 0.5, 0.5, 0.5], ["P", "2i", 0.4216, 0.9818, 0.2581], ["O", "2i", 0.1715, 0.5211, 0.6022], ["O", "2i", 0.2172, 0.1486, 0.1655], ["O", "2i", 0.2171, 0.6761, 0.0145], ["O", "2i", 0.2857, 0.1307, 0.8267], ["O", "2i", 0.3057, 0.7492, 0.3194], ["O", "2i", 0.4474, 0.1638, 0.3753]], "relaxed_in": "r²SCAN", "starting_structure": "a guess, made by putting other elements into another crystal's structure, and relaxing or resizing it with learned potentials"}, "ground_state": {"method": "r²SCAN", "program": "dft", "energy_above_hull_meV_per_atom": 0, "band_gap_eV": 1.36, "band_gap_with_spin_orbit_eV": 1.1, "magnetic_order": "ferromagnetic", "kind_of_order_is_decided_in_this_method": false}, "notes_on_the_results": {"notes": ["Both edges belong to the majority spin.", "HSE06 with spin–orbit coupling isn't set up here for magnets. The change that the coupling makes in r²SCAN would leave a gap of 3.54 eV, but what it does to this partly filled shell there needn't hold in HSE06.", "The remaining notes are on the crystal's structure and ground state.", "The magnetic order is undecided, since the lowest states are too close to rank with confidence.", "The gap depends on the order: in r²SCAN and on the same k-points, another state, with opposed spins and no net moment, has a gap that is 0.09 eV wider."]}, "run_times": {"this_property": ["HSE06 single point with band energies, 2 runs (18 atoms, 32 k-points, bands at 6 k-points, spin-polarised): 4.1 to 7.6 min each on 16 vCPUs.", "PBEsol+U single point, 2 runs (18 atoms, 12 k-points, spin-polarised): 19 to 35 s each on 4 vCPUs (Intel Xeon).", "PBEsol+U search for the lowest filling of the orbitals (18 atoms, 12 k-points, spin-polarised, light settings): 79 s on 4 vCPUs (Intel Xeon).", "Together these used 3.3 vCPU-hours."]}}